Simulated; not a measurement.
{"material": "monolayer WS₂ on Ru(11-20)", "family": "contacts to monolayer semiconductors", "design": {"channel": "WS2", "contact": "Ru", "face": "(11-20)"}, "system": "monolayer WS₂ on Ru(11-20)", "channel": "WS₂", "contact": "Ru", "contact_structure": "hcp", "contact_face": "(11-20)", "method": "One unstrained sheet on a slab of the contact, relaxed in r²SCAN+rVV10 by our DFT code, with 0.1 eV of Gaussian smearing, from a structure that the learned potential PET-MAD had chosen and relaxed. The free sheet's HSE06 band edges, with spin–orbit shifts from r²SCAN in VASP, are placed by the electrostatic potential at the sheet's innermost atoms. The values are the cells' weighted mean.", "check_against_measurements": {"summary": "Against published spectra of 18 monolayers on clean conductors (such as those of Bruix et al.), hole barriers were 0.20 eV off (root mean square, and 0.64 at worst), and the change from one channel to another 0.13 eV off, while three monolayer transistors' electron barriers (Xing et al. and Liu et al.) were 0.16 to 0.63 eV under the calculated ones. The change from one contact to another is much less sure: in those spectra it was 0.23 eV off, no better than predicting no change (0.20), and in devices, mostly of thicker flakes that were calculated as one sheet, it was 0.34 eV off against 0.42, a gain that rests on one laboratory's series, with only 5 of 14 large calculated changes measured at half their size or more. One more measured contact gave no result, as its relaxation didn't settle. A later comparison, with one spectrum each of MoSSe, WSSe, PtTe₂, phosphorene, arsenene and PbI₂ (such as that of Sakano et al.), was worse: their hole barriers were 0.38 eV off (0.73 for phosphorene), and a change of channel 0.41 eV, against 0.73 for predicting none. Beyond those, only the dichalcogenides of Mo and W, PtSe₂, InSe and GaSe were compared. The other properties, the metallic compounds and most of the other contacts weren't.", "properties": {"electron barrier": {"bar": "missed, with an error of 0.23 eV in a change of contact in spectra, against 0.20 for predicting no change, though it met the bar in devices and, over all the spectra, for a change of channel", "least_change_taken_as_resolved": "0.45 eV"}, "hole barrier": {"bar": "missed, with an error of 0.23 eV in a change of contact in spectra, against 0.20 for predicting no change, though it met the bar in devices and, over all the spectra, for a change of channel", "least_change_taken_as_resolved": "0.45 eV"}}, "failed": {"a barrier's change between two contacts, against spectra": "an error in a change of 0.23 eV, against a bar of 0.40 and 0.20 for predicting no change, though it beat that against devices"}}, "limits": "This is an ideal, clean and static contact to an undoped sheet, unlike a metal that is evaporated straight onto one. The free sheet's edges are moved rigidly, which leaves out the contact's screening of the gap and the mixing of their states. Barriers read from transistors can be far lower. Only pure Fe, Co and Ni have spin, and no charge density wave is looked for, though a contact's free top layer can relax into one. The sheet can shift one thin slab's work function by up to about 0.3 eV.", "caution": "Some of these results are doubtful; see the notes after them.", "definitions": "The electron barrier is the sheet's conduction edge less the Fermi level, and the hole barrier the Fermi level less its valence edge. The spacing is between the two facing planes of atoms. The work of separation parts the two without letting either relax.", "free_sheet": {"structure": "2H", "lattice_A": [3.17, 3.17], "ionisation_energy_eV": 5.89, "electron_affinity_eV": 3.823}, "values": {"electron_barrier_eV": 0.895, "hole_barrier_eV": 1.172, "work_function_of_slab_underside_eV": 4.446, "vacuum_level_change_on_adding_sheet_eV": 0.226, "rigid_work_of_separation_J_per_m2": 1.701, "spacing_between_outer_planes_A": 2.146}, "cells": [{"contact_thickness": "6 planes", "contact_strains": [0.018, -0.0318], "area_A2": 78.3, "weight": 0.5, "values": {"electron_barrier_eV": 0.906, "hole_barrier_eV": 1.161, "work_function_of_slab_underside_eV": 4.492, "vacuum_level_change_on_adding_sheet_eV": 0.191, "rigid_work_of_separation_J_per_m2": 1.674, "spacing_between_outer_planes_A": 2.145}, "largest_force_eV_per_A": 0.033, "structure_from_learned_potential": {"cell_A": [[9.509, 0.0, 0.0], [-4.754, 8.235, 0.0], [0.0, 0.0, 25.985]], "symbols": ["W", "S", "S", "W", "S", "S", "W", "S", "S", "W", "S", "S", "W", "S", "S", "W", "S", "S", "W", "S", "S", "W", "S", "S", "W", "S", "S", "Ru", "Ru", "Ru", "Ru", "Ru", "Ru", "Ru", "Ru", "Ru", "Ru", "Ru", "Ru", "Ru", "Ru", "Ru", "Ru", "Ru", "Ru", "Ru", "Ru", "Ru", "Ru", "Ru", "Ru", "Ru", "Ru", "Ru", "Ru", "Ru", "Ru", "Ru", "Ru", "Ru", "Ru", "Ru", "Ru", "Ru", "Ru", "Ru", "Ru", "Ru", "Ru", "Ru", "Ru", "Ru", "Ru", "Ru", "Ru"], "positions_A": [[0.946, 3.333, 17.398], [0.909, 5.153, 18.971], [0.897, 5.198, 15.802], [-0.694, 6.057, 17.41], [-0.688, 7.884, 18.984], [-0.732, 7.865, 15.834], [-2.26, 8.815, 17.424], [-2.239, 10.653, 18.972], [-2.195, 10.635, 15.837], [4.105, 3.33, 17.412], [4.088, 5.156, 18.983], [4.07, 5.183, 15.852], [2.495, 6.079, 17.44], [2.503, 7.914, 18.985], [2.483, 7.899, 15.862], [0.893, 8.793, 17.423], [0.925, 10.633, 18.98], [0.946, 10.61, 15.85], [7.277, 3.313, 17.427], [7.246, 5.145, 18.982], [7.226, 5.12, 15.845], [5.663, 6.069, 17.415], [5.659, 7.905, 18.974], [5.67, 7.887, 15.812], [4.09, 8.831, 17.411], [4.12, 10.652, 18.973], [4.118, 10.686, 15.826], [0.012, -0.05, 13.621], [-2.407, 4.24, 13.642], [3.479, 2.123, 13.633], [1.234, 6.151, 13.611], [3.801, 5.757, 13.611], [6.093, 1.809, 13.6], [-2.064, 7.864, 13.679], [0.161, 3.68, 13.688], [-3.546, 6.196, 12.32], [-1.19, 2.043, 12.312], [4.777, -0.006, 12.314], [2.351, 4.104, 12.318], [4.943, 3.788, 12.308], [2.58, 7.895, 12.316], [-0.974, 5.834, 12.322], [1.376, 1.703, 12.32], [-2.377, 4.117, 10.964], [0.0, 0.0, 10.964], [1.189, 6.176, 10.964], [3.566, 2.059, 10.964], [6.141, 1.716, 10.964], [3.764, 5.833, 10.964], [0.198, 3.774, 10.964], [-2.179, 7.892, 10.964], [-1.189, 2.059, 9.613], [-3.566, 6.176, 9.613], [2.377, 4.117, 9.613], [4.754, 0.0, 9.613], [2.575, 7.892, 9.613], [4.952, 3.774, 9.613], [1.387, 1.716, 9.613], [-0.99, 5.833, 9.613], [0.0, 0.0, 8.247], [-2.377, 4.117, 8.247], [3.566, 2.059, 8.247], [1.189, 6.176, 8.247], [3.764, 5.833, 8.247], [6.141, 1.716, 8.247], [-2.179, 7.892, 8.247], [0.198, 3.774, 8.247], [-3.566, 6.176, 7.0], [-1.189, 2.059, 7.0], [4.754, 0.0, 7.0], [2.377, 4.117, 7.0], [4.952, 3.774, 7.0], [2.575, 7.892, 7.0], [-0.99, 5.833, 7.0], [1.387, 1.716, 7.0]]}, "structure_after_dft": {"cell_A": [[9.509, 0.0, 0.0], [-4.754, 8.235, 0.0], [0.0, 0.0, 25.985]], "symbols": ["W", "S", "S", "W", "S", "S", "W", "S", "S", "W", "S", "S", "W", "S", "S", "W", "S", "S", "W", "S", "S", "W", "S", "S", "W", "S", "S", "Ru", "Ru", "Ru", "Ru", "Ru", "Ru", "Ru", "Ru", "Ru", "Ru", "Ru", "Ru", "Ru", "Ru", "Ru", "Ru", "Ru", "Ru", "Ru", "Ru", "Ru", "Ru", "Ru", "Ru", "Ru", "Ru", "Ru", "Ru", "Ru", "Ru", "Ru", "Ru", "Ru", "Ru", "Ru", "Ru", "Ru", "Ru", "Ru", "Ru", "Ru", "Ru", "Ru", "Ru", "Ru", "Ru", "Ru", "Ru"], "positions_A": [[0.995, 3.271, 17.38], [0.943, 5.084, 18.95], [0.904, 5.124, 15.759], [-0.666, 5.985, 17.403], [-0.646, 7.818, 18.975], [-0.7, 7.799, 15.824], [-2.216, 8.765, 17.426], [-2.195, 10.599, 18.969], [-2.136, 10.576, 15.832], [4.158, 3.257, 17.409], [4.124, 5.093, 18.971], [4.123, 5.117, 15.851], [2.527, 6.013, 17.418], [2.558, 7.842, 18.96], [2.506, 7.803, 15.807], [0.947, 8.703, 17.408], [0.974, 10.543, 18.966], [1.004, 10.519, 15.837], [7.324, 3.245, 17.432], [7.281, 5.078, 18.985], [7.255, 5.046, 15.847], [5.708, 6.011, 17.414], [5.685, 7.854, 18.95], [5.754, 7.825, 15.771], [4.124, 8.754, 17.363], [4.174, 10.563, 18.946], [4.152, 10.64, 15.801], [-0.032, -0.049, 13.657], [-2.428, 4.318, 13.665], [3.426, 2.164, 13.668], [1.25, 6.189, 13.66], [3.872, 5.637, 13.661], [6.063, 1.833, 13.626], [-2.058, 7.826, 13.711], [0.169, 3.678, 13.707], [-3.548, 6.187, 12.302], [-1.18, 2.04, 12.32], [4.768, -0.012, 12.321], [2.356, 4.097, 12.304], [4.94, 3.786, 12.273], [2.572, 7.899, 12.31], [-0.982, 5.857, 12.313], [1.362, 1.726, 12.317], [-2.377, 4.117, 10.983], [0.0, 0.0, 10.983], [1.189, 6.176, 10.983], [3.566, 2.059, 10.983], [6.141, 1.716, 10.983], [3.764, 5.833, 10.983], [0.198, 3.774, 10.983], [-2.179, 7.892, 10.983], [-1.189, 2.059, 9.614], [-3.566, 6.176, 9.614], [2.377, 4.117, 9.614], [4.754, 0.0, 9.614], [2.575, 7.892, 9.614], [4.952, 3.774, 9.614], [1.387, 1.716, 9.614], [-0.99, 5.833, 9.614], [0.0, 0.0, 8.256], [-2.377, 4.117, 8.256], [3.566, 2.059, 8.256], [1.189, 6.176, 8.256], [3.764, 5.833, 8.256], [6.141, 1.716, 8.256], [-2.179, 7.892, 8.256], [0.198, 3.774, 8.256], [-3.566, 6.176, 6.977], [-1.189, 2.059, 6.977], [4.754, 0.0, 6.977], [2.377, 4.117, 6.977], [4.952, 3.774, 6.977], [2.575, 7.892, 6.977], [-0.99, 5.833, 6.977], [1.387, 1.716, 6.977]]}}, {"contact_thickness": "7 planes", "contact_strains": [0.018, -0.0318], "area_A2": 78.3, "weight": 0.5, "values": {"electron_barrier_eV": 0.883, "hole_barrier_eV": 1.183, "work_function_of_slab_underside_eV": 4.4, "vacuum_level_change_on_adding_sheet_eV": 0.261, "rigid_work_of_separation_J_per_m2": 1.728, "spacing_between_outer_planes_A": 2.147}, "largest_force_eV_per_A": 0.028, "structure_from_learned_potential": {"cell_A": [[9.509, 0.0, 0.0], [-4.754, 8.235, 0.0], [0.0, 0.0, 27.347]], "symbols": ["W", "S", "S", "W", "S", "S", "W", "S", "S", "W", "S", "S", "W", "S", "S", "W", "S", "S", "W", "S", "S", "W", "S", "S", "W", "S", "S", "Ru", "Ru", "Ru", "Ru", "Ru", "Ru", "Ru", "Ru", "Ru", "Ru", "Ru", "Ru", "Ru", "Ru", "Ru", "Ru", "Ru", "Ru", "Ru", "Ru", "Ru", "Ru", "Ru", "Ru", "Ru", "Ru", "Ru", "Ru", "Ru", "Ru", "Ru", "Ru", "Ru", "Ru", "Ru", "Ru", "Ru", "Ru", "Ru", "Ru", "Ru", "Ru", "Ru", "Ru", "Ru", "Ru", "Ru", "Ru", "Ru", "Ru", "Ru", "Ru", "Ru", "Ru", "Ru", "Ru"], "positions_A": [[0.948, 3.351, 18.759], [0.909, 5.169, 20.334], [0.9, 5.218, 17.167], [-0.694, 6.073, 18.773], [-0.689, 7.901, 20.346], [-0.735, 7.88, 17.195], [-2.261, 8.831, 18.786], [-2.238, 10.669, 20.332], [-2.193, 10.65, 17.199], [4.107, 3.346, 18.773], [4.089, 5.171, 20.345], [4.069, 5.199, 17.216], [2.496, 6.097, 18.804], [2.502, 7.932, 20.347], [2.484, 7.916, 17.224], [0.892, 8.809, 18.784], [0.926, 10.649, 20.34], [0.948, 10.624, 17.208], [7.278, 3.328, 18.788], [7.246, 5.16, 20.344], [7.226, 5.136, 17.207], [5.663, 6.085, 18.777], [5.658, 7.922, 20.336], [5.667, 7.903, 17.174], [4.09, 8.849, 18.773], [4.121, 10.67, 20.334], [4.12, 10.705, 17.186], [0.02, -0.052, 14.981], [-2.414, 4.258, 15.011], [3.47, 2.136, 15.001], [1.23, 6.143, 14.972], [3.808, 5.745, 14.974], [6.092, 1.813, 14.96], [-2.052, 7.866, 15.043], [0.152, 3.67, 15.053], [-3.546, 6.199, 13.677], [-1.188, 2.039, 13.668], [4.78, -0.008, 13.67], [2.349, 4.106, 13.676], [4.944, 3.786, 13.665], [2.583, 7.888, 13.678], [-0.975, 5.832, 13.679], [1.379, 1.703, 13.678], [-2.377, 4.117, 12.328], [0.0, 0.0, 12.328], [1.189, 6.176, 12.328], [3.566, 2.059, 12.328], [6.141, 1.716, 12.328], [3.764, 5.833, 12.328], [0.198, 3.774, 12.328], [-2.179, 7.892, 12.328], [-1.189, 2.059, 10.976], [-3.566, 6.176, 10.976], [2.377, 4.117, 10.976], [4.754, 0.0, 10.976], [2.575, 7.892, 10.976], [4.952, 3.774, 10.976], [1.387, 1.716, 10.976], [-0.99, 5.833, 10.976], [0.0, 0.0, 9.599], [-2.377, 4.117, 9.599], [3.566, 2.059, 9.599], [1.189, 6.176, 9.599], [3.764, 5.833, 9.599], [6.141, 1.716, 9.599], [-2.179, 7.892, 9.599], [0.198, 3.774, 9.599], [-3.566, 6.176, 8.256], [-1.189, 2.059, 8.256], [4.754, 0.0, 8.256], [2.377, 4.117, 8.256], [4.952, 3.774, 8.256], [2.575, 7.892, 8.256], [-0.99, 5.833, 8.256], [1.387, 1.716, 8.256], [-2.377, 4.117, 7.0], [0.0, 0.0, 7.0], [1.189, 6.176, 7.0], [3.566, 2.059, 7.0], [6.141, 1.716, 7.0], [3.764, 5.833, 7.0], [0.198, 3.774, 7.0], [-2.179, 7.892, 7.0]]}, "structure_after_dft": {"cell_A": [[9.509, 0.0, 0.0], [-4.754, 8.235, 0.0], [0.0, 0.0, 27.347]], "symbols": ["W", "S", "S", "W", "S", "S", "W", "S", "S", "W", "S", "S", "W", "S", "S", "W", "S", "S", "W", "S", "S", "W", "S", "S", "W", "S", "S", "Ru", "Ru", "Ru", "Ru", "Ru", "Ru", "Ru", "Ru", "Ru", "Ru", "Ru", "Ru", "Ru", "Ru", "Ru", "Ru", "Ru", "Ru", "Ru", "Ru", "Ru", "Ru", "Ru", "Ru", "Ru", "Ru", "Ru", "Ru", "Ru", "Ru", "Ru", "Ru", "Ru", "Ru", "Ru", "Ru", "Ru", "Ru", "Ru", "Ru", "Ru", "Ru", "Ru", "Ru", "Ru", "Ru", "Ru", "Ru", "Ru", "Ru", "Ru", "Ru", "Ru", "Ru", "Ru", "Ru"], "positions_A": [[0.986, 3.294, 18.747], [0.935, 5.106, 20.316], [0.898, 5.143, 17.123], [-0.673, 6.005, 18.767], [-0.657, 7.838, 20.337], [-0.717, 7.818, 17.187], [-2.231, 8.784, 18.79], [-2.207, 10.618, 20.334], [-2.149, 10.594, 17.197], [4.148, 3.272, 18.774], [4.113, 5.111, 20.334], [4.116, 5.131, 17.222], [2.516, 6.034, 18.78], [2.544, 7.863, 20.324], [2.497, 7.826, 17.17], [0.935, 8.722, 18.769], [0.966, 10.561, 20.327], [0.993, 10.538, 17.196], [7.314, 3.265, 18.791], [7.271, 5.097, 20.347], [7.246, 5.071, 17.213], [5.697, 6.035, 18.779], [5.673, 7.875, 20.318], [5.736, 7.848, 17.134], [4.113, 8.776, 18.729], [4.161, 10.587, 20.31], [4.146, 10.662, 17.165], [-0.032, -0.06, 15.019], [-2.452, 4.359, 15.035], [3.406, 2.192, 15.036], [1.259, 6.192, 15.024], [3.896, 5.597, 15.023], [6.06, 1.838, 14.99], [-2.039, 7.823, 15.066], [0.15, 3.676, 15.057], [-3.557, 6.197, 13.647], [-1.192, 2.047, 13.675], [4.77, -0.001, 13.678], [2.35, 4.11, 13.652], [4.95, 3.767, 13.62], [2.583, 7.883, 13.668], [-0.976, 5.848, 13.667], [1.366, 1.716, 13.672], [-2.377, 4.117, 12.332], [0.0, 0.0, 12.332], [1.189, 6.176, 12.332], [3.566, 2.059, 12.332], [6.141, 1.716, 12.332], [3.764, 5.833, 12.332], [0.198, 3.774, 12.332], [-2.179, 7.892, 12.332], [-1.189, 2.059, 10.982], [-3.566, 6.176, 10.982], [2.377, 4.117, 10.982], [4.754, 0.0, 10.982], [2.575, 7.892, 10.982], [4.952, 3.774, 10.982], [1.387, 1.716, 10.982], [-0.99, 5.833, 10.982], [0.0, 0.0, 9.601], [-2.377, 4.117, 9.601], [3.566, 2.059, 9.601], [1.189, 6.176, 9.601], [3.764, 5.833, 9.601], [6.141, 1.716, 9.601], [-2.179, 7.892, 9.601], [0.198, 3.774, 9.601], [-3.566, 6.176, 8.264], [-1.189, 2.059, 8.264], [4.754, 0.0, 8.264], [2.377, 4.117, 8.264], [4.952, 3.774, 8.264], [2.575, 7.892, 8.264], [-0.99, 5.833, 8.264], [1.387, 1.716, 8.264], [-2.377, 4.117, 6.978], [0.0, 0.0, 6.978], [1.189, 6.176, 6.978], [3.566, 2.059, 6.978], [6.141, 1.716, 6.978], [3.764, 5.833, 6.978], [0.198, 3.774, 6.978], [-2.179, 7.892, 6.978]]}}], "notes_on_the_results": {"notes": ["the sheet is chemically bound, by over 1 J/m², so mixed states may lie in its gap, and the barriers only say where the free sheet's edges would lie"]}, "run_times": ["starting structure from the learned potential PET-MAD, 2 runs (75 to 83 atoms): 48 to 69 s each on 16 vCPUs (AMD EPYC, Intel Xeon).", "r²SCAN+rVV10 relaxation in our DFT code, 2 runs (75 to 83 atoms): 398 to 418 s each on 16 vCPUs (AMD EPYC).", "r²SCAN+rVV10 single point in our DFT code, 2 runs (75 to 83 atoms): 182 to 219 s each on 60 vCPUs (AMD EPYC).", "r²SCAN+rVV10 single points on the whole and its two parts in our DFT code (75 atoms): 115 s on 16 vCPUs (AMD EPYC).", "r²SCAN+rVV10 single points on the whole and its two parts in our DFT code (83 atoms): 138 s on 16 vCPUs (AMD EPYC)."]}